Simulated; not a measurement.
{"formula": "EuPd2", "space_group": "Fd-3m", "property": "Bader charges", "method": {"name": "r²SCAN, with Bader's analysis of the density", "program": "our DFT code", "known_error": "In our tests on over 100 crystals, our DFT code's and VASP's mean charges of an element differed by 0.01 e in the median, and by about 0.3 e at most, in perchlorates, where our DFT code's match a calculation with all the electrons."}, "notes": ["A Bader charge is not an oxidation state: in a salt it's usually smaller, and in an alloy it also counts how the atoms share the space.", "Our own script averages the atoms' charges, and gives any maximum of the density on a bond between two like atoms of a non-metal or metalloid to those atoms.", "Electrons between the atoms, as in an electride, count as an atom's unless the density has a maximum there.", "The remaining notes are on the crystal's structure and ground state.", "r²SCAN puts Eu's filled 4f levels too high, which narrows the gap of a compound of divalent Eu or closes it, and its volume can be 5% too small.", "r²SCAN can choose the wrong magnetic order in a metal."], "structure": {"origin_choice": 2, "cell": {"a": 7.762}, "sites": [["Eu", "8a", 0.125, 0.125, 0.125], ["Pd", "16d", 0.5, 0.5, 0.5]], "relaxed_in": "r²SCAN", "starting_structure": "a calculated one from the Materials Project"}, "values": {"mean_charges_e": {"Eu": 1.26, "Pd": -0.63}, "mean_basin_volumes_Å3": {"Eu": 18.8, "Pd": 19.8}}, "ground_state": {"method": "r²SCAN", "program": "our DFT code", "energy_above_hull_meV_per_atom": 0, "magnetic_order": "ferromagnetic"}, "run_times": {"this_property": ["Our DFT code, r²SCAN single point with Bader charges (6 atoms, 9×9×9 k-mesh, spin-polarised): 28 s on 4 vCPUs (AMD EPYC)."]}}